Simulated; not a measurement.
{"material": "amorphous Y₀.₉Al₀.₁O₁.₅ on Ge", "family": "amorphous insulators on silicon, germanium and other cubic channels", "design": {"channel": "Ge", "host": "Y", "guest": "Al", "share": 0.1, "nitrogen": 0}, "what": "one cell of amorphous Y₀.₉Al₀.₁O₁.₅", "formula": "Al4Y36O60", "method": "Quenched from the melt with the learned potential PET-MAD, which also gave the vibrations, and relaxed with its cell in r²SCAN (our DFT code). The gap with vibrations is from one snapshot, so its difference from the gap at rest is noisy. A gap is at Γ. It passes over one filled level for every 20 anions, and up to as many empty ones that are spread over fewer than ten atoms. The optical permittivity is from r²SCAN in VASP.", "check_against_measurements": {"summary": "This method failed its check, against internal photoemission from one group on 12 channels and photoemission from seven groups on silicon. Between channels, a change in the insulator's conduction edge over the channel's valence edge was 0.68 eV off (root mean square), where 0.5 was allowed and predicting no change gives 0.70. A change of insulator was 0.69 eV off for electrons, against 0.64, and 0.87 for holes, against 0.92. Without silica, both were about twice as far off as predicting no change. Against internal photoemission, the conduction edges of insulators other than silica lay 0.5 eV too low on silicon, on average, and 0.5 eV too high on germanium. Barriers for holes were 0.7 eV too high on average, and Al₂O₃'s and HfO₂'s on silicon 0.9 to 2.3 eV too high. Nine of the alloy channels weren't compared, SiGe among them. The channel's gap, which the barrier for electrons subtracts, is unchecked, as are the density, the permittivity and the bonds.", "properties": {}}, "caveats": ["By our own rule, a cell is partly crystallised if its cations' strongest Bragg peak is over half a perfect crystal's. Glassy ones have 0.15 to 0.4 of it, and some lie between.", "The hybrid's gaps of these glasses can miss those of real films by about 2 eV either way. Silica's is 9.9 eV against a measured 8.9 (Afanas'ev and Stesmans, 2000)."], "quench_ps": 14.1, "partly_crystallised": false, "density_g_cm3": 4.732, "optical_permittivity_zz": 3.626, "gap_ev": {"r2scan": 4.167, "hse06": 5.147, "dielectric_dependent_pbe0": 6.107, "dielectric_dependent_pbe0_with_vibrations": 5.896}, "cations": {"Al": {"anions_around": 4.25, "median_bond_angstrom": 1.788}, "Y": {"anions_around": 6.028, "median_bond_angstrom": 2.282}}, "largest_force_left_ev_angstrom": 0.047, "structure_from_learned_potential": {"lattice_angstrom": [[11.445, 0.0, 0.0], [0.0, 11.445, 0.0], [0.0, 0.0, 11.445]], "sites_fractional": [["O", 0.4719, 0.9739, 0.2691], ["Y", 0.276, 0.4854, 0.504], ["O", 0.3773, 0.9759, 0.0035], ["O", 0.8824, 0.9773, 0.9918], ["Y", 0.8135, 0.0876, 0.3833], ["Y", 0.6599, 0.2649, 0.6921], ["O", 0.3509, 0.3618, 0.6233], ["Y", 0.2016, 0.9773, 0.6183], ["O", 0.6652, 0.9819, 0.1093], ["O", 0.6429, 0.1645, 0.5222], ["Y", 0.8536, 0.3258, 0.9031], ["O", 0.2776, 0.3271, 0.8783], ["Y", 0.2123, 0.2676, 0.709], ["O", 0.0441, 0.6941, 0.7687], ["O", 0.3176, 0.8399, 0.7178], ["Y", 0.4908, 0.6104, 0.3157], ["Y", 0.695, 0.9784, 0.6295], ["Y", 0.3314, 0.3408, 0.2344], ["O", 0.7795, 0.7068, 0.004], ["Y", 0.586, 0.3386, 0.4038], ["O", 0.4463, 0.2322, 0.0634], ["O", 0.9534, 0.2684, 0.0652], ["Y", 0.9662, 0.1141, 0.7128], ["Al", 0.5548, 0.3135, 0.9831], ["O", 0.3232, 0.6019, 0.6564], ["O", 0.7086, 0.2216, 0.2831], ["O", 0.9633, 0.1977, 0.3066], ["O", 0.6736, 0.2184, 0.0149], ["O", 0.084, 0.8676, 0.5073], ["Y", 0.8467, 0.3497, 0.2188], ["Y", 0.0309, 0.8772, 0.9307], ["O", 0.536, 0.4514, 0.0448], ["Y", 0.1904, 0.664, 0.1539], ["O", 0.3412, 0.7969, 0.1577], ["O", 0.347, 0.5691, 0.9033], ["O", 0.1983, 0.237, 0.116], ["O", 0.043, 0.2558, 0.8201], ["O", 0.3573, 0.5469, 0.1659], ["O", 0.041, 0.9441, 0.7481], ["Y", 0.937, 0.5911, 0.3752], ["Y", 0.4987, 0.0528, 0.4448], ["Y", 0.7124, 0.0514, 0.9281], ["Al", 0.2487, 0.907, 0.0704], ["O", 0.8663, 0.5522, 0.2079], ["O", 0.5838, 0.8925, 0.9042], ["O", 0.2938, 0.0951, 0.7679], ["Y", 0.5698, 0.1348, 0.1776], ["O", 0.6356, 0.7516, 0.2354], ["Y", 0.6801, 0.5691, 0.1207], ["Y", 0.0545, 0.2923, 0.4454], ["O", 0.1978, 0.3708, 0.3614], ["O", 0.1035, 0.6756, 0.3241], ["O", 0.145, 0.0152, 0.0053], ["O", 0.677, 0.94, 0.4222], ["O", 0.1709, 0.9342, 0.2172], ["O", 0.8685, 0.0335, 0.5622], ["O", 0.6186, 0.6905, 0.4728], ["Y", 0.2357, 0.694, 0.8075], ["Y", 0.9365, 0.5895, 0.0338], ["O", 0.5541, 0.3375, 0.8327], ["O", 0.599, 0.412, 0.5797], ["O", 0.1066, 0.517, 0.0879], ["Al", 0.6939, 0.791, 0.3778], ["O", 0.8038, 0.422, 0.7196], ["O", 0.8044, 0.169, 0.7935], ["Y", 0.0281, 0.8546, 0.3267], ["O", 0.6422, 0.4817, 0.2884], ["Y", 0.2951, 0.1518, 0.9695], ["Y", 0.032, 0.1113, 0.1429], ["O", 0.9941, 0.7692, 0.1033], ["Y", 0.816, 0.8553, 0.1365], ["O", 0.7738, 0.8272, 0.7225], ["O", 0.1069, 0.1545, 0.5849], ["O", 0.8911, 0.6253, 0.5716], ["Y", 0.4502, 0.7402, 0.5944], ["O", 0.3702, 0.7122, 0.4224], ["O", 0.9081, 0.9834, 0.2486], ["Y", 0.118, 0.3633, 0.9819], ["O", 0.5964, 0.0856, 0.7652], ["Y", 0.7045, 0.5605, 0.6031], ["O", 0.984, 0.4737, 0.8882], ["O", 0.569, 0.6284, 0.7231], ["O", 0.5152, 0.9203, 0.6105], ["O", 0.5361, 0.677, 0.0216], ["O", 0.4229, 0.4511, 0.3835], ["Y", 0.433, 0.4665, 0.7574], ["Y", 0.3167, 0.8781, 0.3326], ["Y", 0.6623, 0.7342, 0.8582], ["Y", 0.4425, 0.9743, 0.7923], ["O", 0.1992, 0.7859, 0.979], ["Al", 0.4312, 0.5629, 0.0293], ["O", 0.7876, 0.4452, 0.0322], ["O", 0.1087, 0.4182, 0.5963], ["O", 0.4606, 0.2156, 0.3234], ["O", 0.9066, 0.4066, 0.4018], ["Y", 0.9792, 0.5079, 0.7025], ["Y", 0.5149, 0.8578, 0.0964], ["O", 0.8474, 0.7704, 0.3559], ["Y", 0.9508, 0.8061, 0.636], ["O", 0.3219, 0.9993, 0.4766]]}, "structure_after_r2scan": {"lattice_angstrom": [[11.654, 0.001, 0.15], [0.001, 11.378, 0.305], [0.15, 0.305, 11.307]], "sites_fractional": [["O", 0.4693, 0.969, 0.2721], ["Y", 0.2756, 0.4967, 0.4999], ["O", 0.3759, 0.9765, 0.0015], ["O", 0.8684, 0.9645, 0.9674], ["Y", 0.8206, 0.0845, 0.3812], ["Y", 0.6582, 0.2639, 0.6918], ["O", 0.3471, 0.3672, 0.622], ["Y", 0.1974, 0.9768, 0.6186], ["O", 0.6627, 0.984, 0.108], ["O", 0.6413, 0.1615, 0.5229], ["Y", 0.854, 0.3232, 0.9062], ["O", 0.2736, 0.3328, 0.8709], ["Y", 0.208, 0.2674, 0.7048], ["O", 0.0423, 0.691, 0.7664], ["O", 0.3137, 0.84, 0.7207], ["Y", 0.4952, 0.613, 0.3185], ["Y", 0.6912, 0.9753, 0.6268], ["Y", 0.34, 0.3413, 0.2384], ["O", 0.7787, 0.7064, 0.0013], ["Y", 0.5886, 0.3374, 0.406], ["O", 0.4516, 0.2313, 0.0645], ["O", 0.9622, 0.2659, 0.0682], ["Y", 0.9616, 0.1143, 0.7131], ["Al", 0.5572, 0.314, 0.9782], ["O", 0.315, 0.6018, 0.663], ["O", 0.7177, 0.2229, 0.2812], ["O", 0.9724, 0.1962, 0.3148], ["O", 0.6768, 0.2224, 0.0079], ["O", 0.0854, 0.8695, 0.4996], ["Y", 0.8576, 0.3496, 0.219], ["Y", 0.0344, 0.8883, 0.9359], ["O", 0.5426, 0.4534, 0.0322], ["Y", 0.1975, 0.653, 0.1554], ["O", 0.3374, 0.7956, 0.1638], ["O", 0.3452, 0.5727, 0.9122], ["O", 0.2066, 0.2396, 0.118], ["O", 0.0376, 0.2589, 0.8135], ["O", 0.3608, 0.5397, 0.1683], ["O", 0.0397, 0.9429, 0.7453], ["Y", 0.9327, 0.5894, 0.3754], ["Y", 0.498, 0.0472, 0.4442], ["Y", 0.7056, 0.0499, 0.9226], ["Al", 0.2491, 0.9067, 0.0712], ["O", 0.8673, 0.554, 0.2066], ["O", 0.5802, 0.8905, 0.9051], ["O", 0.2941, 0.097, 0.7661], ["Y", 0.5804, 0.1379, 0.1793], ["O", 0.6393, 0.7556, 0.2349], ["Y", 0.6842, 0.5657, 0.1193], ["Y", 0.0599, 0.2975, 0.4453], ["O", 0.2031, 0.378, 0.3585], ["O", 0.1019, 0.6701, 0.3233], ["O", 0.1479, 0.0219, 0.0051], ["O", 0.6791, 0.9414, 0.4192], ["O", 0.1723, 0.9396, 0.2185], ["O", 0.8684, 0.0265, 0.5661], ["O", 0.6129, 0.692, 0.4743], ["Y", 0.2282, 0.6917, 0.8124], ["Y", 0.9385, 0.5953, 0.0283], ["O", 0.5417, 0.3287, 0.8266], ["O", 0.6119, 0.4156, 0.574], ["O", 0.106, 0.5197, 0.0802], ["Al", 0.6927, 0.7924, 0.3769], ["O", 0.8014, 0.4289, 0.7299], ["O", 0.802, 0.1735, 0.7902], ["Y", 0.0256, 0.8499, 0.318], ["O", 0.6406, 0.4863, 0.2905], ["Y", 0.3032, 0.1579, 0.9701], ["Y", 0.0513, 0.1165, 0.1568], ["O", 0.989, 0.7749, 0.1051], ["Y", 0.813, 0.8549, 0.1327], ["O", 0.7657, 0.813, 0.7131], ["O", 0.1066, 0.1549, 0.5852], ["O", 0.8903, 0.6278, 0.5704], ["Y", 0.4468, 0.737, 0.6001], ["O", 0.3669, 0.7026, 0.4278], ["O", 0.9111, 0.9866, 0.2387], ["Y", 0.1159, 0.3652, 0.9807], ["O", 0.5946, 0.0826, 0.7618], ["Y", 0.7034, 0.5666, 0.6134], ["O", 0.9835, 0.4732, 0.889], ["O", 0.5601, 0.6269, 0.7303], ["O", 0.5146, 0.9165, 0.6132], ["O", 0.5353, 0.6788, 0.0343], ["O", 0.426, 0.4487, 0.386], ["Y", 0.4167, 0.4609, 0.7657], ["Y", 0.3097, 0.8743, 0.3388], ["Y", 0.6559, 0.7319, 0.8607], ["Y", 0.438, 0.9726, 0.7917], ["O", 0.1979, 0.7872, 0.9843], ["Al", 0.4361, 0.5632, 0.0308], ["O", 0.7952, 0.4416, 0.0389], ["O", 0.1087, 0.4227, 0.5902], ["O", 0.4689, 0.214, 0.3243], ["O", 0.909, 0.4032, 0.4039], ["Y", 0.979, 0.5075, 0.7007], ["Y", 0.5129, 0.8607, 0.1013], ["O", 0.8439, 0.7711, 0.3527], ["Y", 0.9476, 0.8091, 0.6352], ["O", 0.3236, 0.9939, 0.4783]]}, "run_times": ["r²SCAN and HSE06 on the channel's crystal in our DFT code (8 atoms): 44 s on 16 vCPUs (Intel Xeon).", "melt, quench and vibrations of the glass with PET-MAD, 6 runs (100 atoms): 1,407 to 1,757 s each on 4 vCPUs (AMD EPYC).", "r²SCAN relaxation of the glass in our DFT code, 6 runs (100 atoms): 154 to 314 s each on 16 vCPUs (AMD EPYC).", "levels of the glass in our DFT code, once with HSE06 and twice with dielectric-dependent PBE0, 6 runs (100 atoms): 286 to 358 s each on 16 vCPUs (AMD EPYC, Intel Xeon).", "melt and quench of the insulator on the channel with PET-MAD, 10 runs (229 atoms): 893 to 1,689 s each on 16 vCPUs (AMD EPYC).", "r²SCAN relaxation of the stack in our DFT code, 10 runs (229 atoms): 256 to 777 s each on 16 vCPUs (AMD EPYC, Intel Xeon)."]}